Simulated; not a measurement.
{"formula": "Ba2AgOsO6", "space_group": "I4/m", "property": "magnetic ground state among collinear orders", "method": {"name": "r²SCAN", "program": "dft", "known_error": "On insulators without a U in our tests, it told rightly whether a magnet has a net moment or is an antiferromagnet in 124 of 135, missed measured ordered moments by 0.4 μB on average, and gave an order to 9 of 22 that really have none. Its competing phases and elements may have used any of our builds. Put on one zero, their energies agreed within 0.13 meV per atom in nine of ten, but about one magnetic run in fifty ended in another state."}, "notes": ["The moments are spins alone, and a site's is that within a sphere whose radius is about 0.4 of its atom's shortest bond. That holds only a third to three quarters of a 4d or 5d ion's spin.", "A label such as O1 counts that element's sites, in the structure's order.", "The values with spin–orbit coupling rest on a further run, with no atom moved and the spins started along c. All the others leave it out.", "The magnetic orders were compared without spin–orbit coupling, which is strong on Os, and can change which is lowest."], "caution": "Some of these results are doubtful; see the notes after them.", "structure": {"cell": {"a": 5.834, "c": 8.732}, "sites": [["Ag", "2a", 0, 0, 0], ["Ba", "4d", 0, 0.5, 0.25], ["Os", "2b", 0, 0, 0.5], ["O", "4e", 0, 0, 0.2805], ["O", "8h", 0.2251, 0.3325, 0]], "relaxed_in": "r²SCAN", "starting_structure": "a calculated one, made by putting other elements into a structure from the Materials Project or the Crystallography Open Database and relaxing it with the learned potential PET-OMat"}, "values": {"magnetic_order": "antiferromagnetic", "kind_of_order_is_decided_in_this_method": true, "net_moment_μB_per_formula_unit": 0.0, "site_moments_μB": {"Os": [0.4, -0.4], "O1": [0.07, -0.07], "O2": [0.07, -0.07, 0.0]}, "with_spin_orbit": {"sizes_of_spin_moments_μB": {"Os": 0.38}}, "without_it_on_the_same_k_points": {"sizes_of_spin_moments_μB": {"Os": 0.4}}, "list_of_orders_from_another_structure_or_filling": [{"order": "parallel spins", "energy_meV_per_magnetic_atom": 0}, {"order": "the ground state's order (spins opposed in all of the Os–Os pairs at 5.84 Å and half at 6.00 Å)", "energy_meV_per_magnetic_atom": 0.2}, {"order": "spins opposed in none of the Os–Os pairs at 5.84 Å and half at 6.00 Å", "energy_meV_per_magnetic_atom": 12.5}, {"order": "spins opposed in none of the Os–Os pairs at 5.84 Å and all at 6.00 Å", "energy_meV_per_magnetic_atom": 17.0}]}, "ground_state": {"method": "r²SCAN", "program": "dft", "energy_above_hull_meV_per_atom": 40}, "notes_on_the_results": {"notes": ["By their coarse meshes of k-points, the list's energies can be several meV off.", "The runs in the list of orders had another structure, spin state or filling of the orbitals than the ground state, so their energies don't measure the coupling of its spins.", "Spins are opposed in all of the Os–Os pairs at 5.83 Å and in half at 6.01 Å. The spins form alternating (110) layers, 4.1 Å apart.", "This is the lowest state found from 13 collinear starts. The list's distances and energies, per Os, are from rougher runs with fewer k-points, on the structure to which parallel spins first relaxed. With the two compared states relaxed and with the full k-points, this state lies 4.3 meV per Os below parallel spins. The list leaves out the state without moments, which lies at +123.", "Parallel spins gain 5.2 meV per Os when they are relaxed from this order's own structure. The comparison of the orders is with that state, on a finer k-mesh than the other final runs', on whose own mesh it lies 4.3 meV per Os above this one.", "In its magnetic order, a distortion strains the crystal by up to 1.0% and shifts atoms by up to 0.02 Å, which is averaged out in the structure that is given. Before that averaging, Os has 6 O (2 at 1.86, 2 at 1.90 and 2 at 1.92 Å).", "Without a U, the gap in r²SCAN of a compound with moments on an open d shell can be several times too narrow."]}}